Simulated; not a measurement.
{"formula": "C12H12FNO3", "space_group": "P-1", "property": "relaxed structure and formation energy", "method": {"name": "r²SCAN+rVV10", "program": "dft", "known_error": "On molecular and organic crystals with hydrogen in our tests, none with a Hubbard U, it put 14 formation energies 0.1 eV per atom below their measured enthalpies, and made volumes 5% too small, on average. Its competing phases and elements may have used any of our builds. Put on one zero, their energies agreed within 0.13 meV per atom in nine of ten, but about one magnetic run in fifty ended in another state."}, "notes": ["The hull is built from a list of measured and predicted phases of these elements, in the same method. Most of those were relaxed by a learned potential and then loosely by DFT, which in a few left the potential's cell as it was.", "The formation energy leaves out zero-point energy, which matters with so much hydrogen, and in our tests those of compounds rich in N–H bonds lay 0.06 to 0.19 eV per atom below their measured enthalpies.", "The cohesive energy is relative to free atoms, and not to free molecules.", "An organic compound can lie far above the hull and still keep, since its bonds change only over high barriers.", "The groups are judged by their atoms' distances, and leave out bonds to metals.", "A label such as C1 counts that element's sites, in the structure's order.", "The formation energy is relative to graphite, H₂ molecules, O₂ molecules, N₂ molecules and F₂ molecules.", "Our list of phases has no other structure of this formula, so none was compared.", "In a crystal of molecules, the gap in r²SCAN+rVV10 was typically 35 to 45% narrower than by G₀W₀ in our tests."], "values": {"formation_energy_eV_per_atom": -0.31, "energy_above_hull_meV_per_atom": 242, "cohesive_energy_eV_per_atom": 4.96, "band_gap_eV": 2.52, "gap_is_direct": true, "least_direct_gap_eV": 2.52, "density_g_per_cm3": 1.51, "volume_Å3_per_atom": 8.98, "magnetic_order": "none", "covalent_groups_of_non_metals_per_formula_unit": {"C12H12FNO3": 1}, "dimensions_of_bonding": 0, "is_polar": false, "nearest_neighbours_Å": {"H–N": 1.03, "C–H": 1.08, "C–O": 1.22, "C–N": 1.33, "C–F": 1.35, "C–C": 1.38}, "neighbours": {"C1, C2, C4 and C5": "1 H at 1.08 Å and 2 C at 1.38 to 1.40 Å (C–C–C 119 to 121°)", "C3": "3 H at 1.09 Å and 1 C at 1.50 Å", "C6": "1 N at 1.39 Å and 2 C at 1.40 Å", "C7": "1 F at 1.35 Å and 2 C at 1.38 and 1.40 Å", "C8": "1 O at 1.25 Å and 2 C at 1.45 and 1.50 Å", "C9": "3 H at 1.09 Å and 1 O at 1.43 Å", "C10": "1 H at 1.08 Å, 1 N at 1.33 Å and 1 C at 1.39 Å (N–C–C 124°)", "C11": "3 C (1 at 1.39, 1 at 1.45 and 1 at 1.46 Å)", "C12": "2 O at 1.22 and 1.35 Å and 1 C at 1.46 Å", "H1, H2, H3, H4, H5, H6, H7, H8, H9, H10 and H11": "1 C at 1.08 to 1.09 Å", "H12": "1 N at 1.03 Å, facing 1 O at 1.77 Å (N–H···O 134°)", "O1 and O2": "1 C at 1.22 to 1.25 Å", "O3": "2 C at 1.35 and 1.43 Å (116° apart)", "N": "1 H at 1.03 Å and 2 C at 1.33 and 1.39 Å (C–N–C 126°)", "F": "1 C at 1.35 Å"}, "lowest_mixture_of_other_formulas": [{"formula": "C", "share_of_atoms": 0.397}, {"formula": "H2O", "space_group": "R-3", "share_of_atoms": 0.31, "formation_energy_eV_per_atom": -1.067, "structure_is_from": "the Materials Project"}, {"formula": "NH4F", "space_group": "P-43m", "share_of_atoms": 0.207, "formation_energy_eV_per_atom": -0.962, "structure_is_from": "our own calculations"}, {"formula": "CH4", "space_group": "I-43m", "share_of_atoms": 0.086, "formation_energy_eV_per_atom": -0.258, "structure_is_from": "the Materials Project"}], "energy_above_that_mixture_meV_per_atom": 242}, "structure": {"cell": {"a": 7.55, "b": 7.578, "c": 9.696, "alpha": 98.79, "beta": 107.46, "gamma": 92.06}, "sites": [["C", "2i", 0.0042, 0.0204, 0.2916], ["C", "2i", 0.0306, 0.7859, 0.0479], ["C", "2i", 0.126, 0.596, 0.3857], ["C", "2i", 0.1409, 0.1962, 0.928], ["C", "2i", 0.1533, 0.0788, 0.8066], ["C", "2i", 0.1775, 0.0042, 0.2689], ["C", "2i", 0.1855, 0.8869, 0.1455], ["C", "2i", 0.3023, 0.7118, 0.4688], ["C", "2i", 0.3335, 0.5933, 0.8211], ["C", "2i", 0.3626, 0.2101, 0.4859], ["C", "2i", 0.4714, 0.6921, 0.4279], ["C", "2i", 0.475, 0.5636, 0.2997], ["H", "2i", -0.0116, 0.1097, 0.3847], ["H", "2i", 0.0249, 0.6207, 0.4446], ["H", "2i", 0.0437, 0.6946, 0.9548], ["H", "2i", 0.07, 0.6255, 0.275], ["H", "2i", 0.1512, 0.4545, 0.3723], ["H", "2i", 0.19, 0.6272, 0.7871], ["H", "2i", 0.2626, 0.2745, 1.0054], ["H", "2i", 0.2862, 0.0631, 0.7873], ["H", "2i", 0.24, 0.2256, 0.521], ["H", "2i", 0.3631, 0.5368, 0.9217], ["H", "2i", 0.427, 0.7128, 0.8378], ["H", "2i", 0.4649, 0.085, 0.3364], ["O", "2i", 0.3021, 0.8253, 0.5763], ["O", "2i", 0.339, 0.4843, 0.2047], ["O", "2i", 0.3494, 0.4632, 0.7022], ["N", "2i", 0.3428, 0.0987, 0.3617], ["F", "2i", 0.3534, 0.8741, 0.1231]], "relaxed_in": "r²SCAN+rVV10", "before_relaxation": {"source": "a measured one from the Crystallography Open Database", "space_group": "P-1", "cell": {"a": 7.677, "b": 7.759, "c": 9.977, "alpha": 100.72, "beta": 107.47, "gamma": 91.83}, "sites": [["C", "2i", 0.0124, 0.0217, 0.2911], ["C", "2i", 0.0359, 0.7909, 0.0491], ["C", "2i", 0.1266, 0.5992, 0.3839], ["C", "2i", 0.132, 0.1911, 0.9279], ["C", "2i", 0.1434, 0.0758, 0.8074], ["C", "2i", 0.182, 0.0047, 0.2693], ["C", "2i", 0.1891, 0.8888, 0.1472], ["C", "2i", 0.3027, 0.712, 0.4689], ["C", "2i", 0.3354, 0.5834, 0.8205], ["C", "2i", 0.3667, 0.2131, 0.4835], ["C", "2i", 0.4701, 0.6905, 0.4303], ["C", "2i", 0.4748, 0.5614, 0.3038], ["H", "2i", 0.003, 0.1, 0.3735], ["H", "2i", 0.0351, 0.6218, 0.4341], ["H", "2i", 0.0454, 0.7122, 0.967], ["H", "2i", 0.0807, 0.6279, 0.2886], ["H", "2i", 0.1494, 0.4746, 0.3738], ["H", "2i", 0.2065, 0.6065, 0.8022], ["H", "2i", 0.2393, 0.2576, 0.9945], ["H", "2i", 0.2591, 0.0633, 0.792], ["H", "2i", 0.261, 0.2304, 0.5133], ["H", "2i", 0.3777, 0.5375, 0.9088], ["H", "2i", 0.4098, 0.6931, 0.8311], ["H", "2i", 0.4475, 0.0784, 0.3378], ["O", "2i", 0.3018, 0.825, 0.5747], ["O", "2i", 0.3436, 0.4762, 0.2132], ["O", "2i", 0.3536, 0.4558, 0.7019], ["N", "2i", 0.3478, 0.0981, 0.3623], ["F", "2i", 0.3552, 0.8746, 0.1259]]}}, "measured": ["Measured at 153 K: a = 7.677 Å, b = 7.759 Å, c = 9.977 Å, α = 100.72°, β = 107.47° and γ = 91.83° (Langer et al., Acta Crystallographica C, 2009; COD 2017038). The relaxed volume is 6.0% smaller. In the measured cell, the relaxed fractional coordinates put every atom but H within 0.12 Å of its measured place, and every H within 0.26 Å. A measured place of H is often rough, above all where it was found with X-rays, which hardly see H and put it too near the atom that it is bonded to."], "notes_on_the_results": {"notes": ["DFT reaches this structure both by itself and after a learned potential has taken the relaxation's first steps. No distortion of lower symmetry was looked for, except any that an order of spins or orbitals brings, so the crystal may be unstable against one.", "Its volume ends 6% smaller than in the measured structure from which it began. The calculation leaves out thermal and zero-point expansion.", "The strongest bonds, judged by their lengths, form separate C₁₂H₁₂O₃NF groups, and the shortest contact between those is H–O at 2.22 Å. Between atoms other than H it is C–O at 3.11 Å.", "The NH₄F in the mixture lies 11 meV per atom below a measured form, which is in space group P6_3mc (COD 2107259).", "No moments survive from a start with parallel spins.", "The band gap is direct, at the zone-boundary point k = (0, 0, 0.5). The valence bands are as high at the zone-boundary point k = (0.5, 0, 0), to within 0.01 eV. Here k is in the reciprocal axes of the conventional cell."]}, "run_times": {"relaxation_and_ground_state": ["The learned potential PET-MAD, first guess at the structure, which DFT may not use (58 atoms): 56 s on 4 vCPUs (AMD EPYC).", "r²SCAN+rVV10 single point, 2 runs (58 atoms, 18 k-points, spin-polarised): 17 to 21 s each on 16 vCPUs (Intel Xeon).", "r²SCAN+rVV10 relaxation, 4 runs (58 atoms): from 6 s (18 k-points, 2 steps) to 48 s (18 k-points, 16 steps) on 16 vCPUs, summing to 2.1 min.", "r²SCAN+rVV10 single point with band energies, 2 runs (58 atoms, 18 k-points): 18 s (bands at 29 k-points) and 40 s (bands at 106 k-points) on 16 vCPUs (Intel Xeon).", "Together these used 64 vCPU-minutes."]}}